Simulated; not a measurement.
{"material": "amorphous La₆₀Zr₄₀ oxynitride with 5% N", "nominal_atomic_percent": {"La": 22.57, "N": 3.12, "O": 59.27, "Zr": 15.05}, "how_its_cells_were_made": "The learned potential PET-MAD-S 1.6 cooled 6 melts of about 100 atoms (starting temperature 3900 to 4400 K) at 87 to 290 K/ps, with its pressure corrected to DFT's, to 45% of their starting temperature, and then to 300 K in a few ps. VASP, in r²SCAN+rVV10 without spin, then relaxed each glass's atoms and volume at 0 K. Springs kept the hot anions from pairing. So fast a quench leaves more disorder than a real glass has, and the composition may really crystallise or unmix.", "cell": "Number 5 of 6. One cell's values scatter about the glass's.", "atoms_in_the_cell": {"La": 23, "N": 3, "O": 60, "Zr": 15}, "structure": {"method": "A learned potential's quench, last relaxed in r²SCAN+rVV10 by our DFT code.", "cubic_cell_side_angstrom": 11.613, "positions_angstrom": {"La": [[8.4, 0.6, 11.46], [4.96, 8.26, 6.31], [8.57, 9.92, 8.35], [5.64, 10.32, 2.39], [8.1, 8.49, 0.2], [7.27, 7.22, 3.63], [3.06, 10.91, 7.03], [1.99, 10.43, 3.39], [8.6, 2.71, 3.26], [10.86, 1.35, 5.77], [11.59, 0.24, 9.0], [8.58, 4.84, 0.08], [10.88, 6.87, 2.63], [2.57, 2.35, 9.3], [4.35, 7.41, 0.73], [2.92, 7.06, 3.95], [0.25, 8.67, 5.9], [8.5, 3.1, 8.24], [6.68, 0.31, 5.56], [0.13, 1.57, 1.3], [5.73, 4.71, 5.85], [3.69, 5.59, 9.25], [9.68, 10.69, 3.09]], "N": [[5.3, 6.64, 4.71], [6.82, 10.88, 9.77], [0.92, 3.38, 5.54]], "O": [[6.32, 8.12, 1.74], [2.12, 1.56, 11.46], [2.15, 2.91, 2.7], [6.67, 8.54, 7.99], [4.55, 9.83, 11.46], [0.11, 2.63, 9.25], [5.4, 11.15, 7.37], [9.58, 7.19, 4.58], [4.42, 3.0, 1.48], [11.4, 10.75, 4.97], [4.77, 2.98, 9.45], [0.52, 4.27, 1.22], [9.54, 10.06, 10.47], [7.28, 3.23, 1.07], [9.41, 1.0, 1.91], [9.64, 0.6, 7.89], [1.1, 9.93, 7.96], [8.78, 0.71, 4.65], [1.65, 10.23, 10.83], [2.95, 7.36, 10.53], [3.56, 0.17, 1.98], [7.02, 4.89, 10.0], [10.89, 5.83, 6.96], [0.23, 10.89, 1.85], [3.61, 8.88, 2.54], [10.18, 4.64, 3.58], [3.76, 0.23, 9.38], [7.3, 2.13, 10.04], [2.02, 4.31, 10.6], [8.71, 6.55, 1.57], [6.53, 9.68, 4.56], [8.04, 5.43, 7.25], [3.7, 8.97, 8.43], [10.23, 8.5, 7.56], [0.87, 5.77, 4.49], [0.76, 8.37, 3.58], [1.72, 1.22, 7.32], [2.79, 9.31, 5.4], [4.2, 3.21, 4.8], [10.09, 2.99, 11.59], [7.63, 4.88, 4.49], [2.76, 4.03, 7.45], [8.75, 7.4, 9.61], [2.98, 0.8, 4.77], [9.43, 3.26, 6.04], [7.79, 10.49, 1.44], [10.94, 0.3, 11.16], [10.33, 5.25, 9.91], [5.34, 6.17, 7.71], [5.22, 1.12, 11.35], [11.56, 8.2, 10.32], [2.72, 6.6, 6.26], [1.17, 6.81, 8.41], [5.87, 1.07, 3.51], [6.0, 7.64, 10.38], [2.82, 5.87, 1.93], [11.07, 2.16, 3.55], [6.69, 2.0, 7.35], [10.21, 8.86, 1.39], [4.48, 4.94, 11.47]], "Zr": [[3.48, 11.61, 11.49], [9.38, 5.27, 5.53], [11.29, 9.9, 0.03], [1.27, 5.35, 6.56], [0.52, 3.9, 3.59], [1.83, 8.6, 9.46], [5.38, 9.43, 9.57], [4.06, 1.88, 3.15], [2.74, 4.18, 1.0], [2.61, 2.52, 5.94], [7.08, 6.54, 8.79], [5.81, 0.98, 9.05], [10.68, 7.0, 8.81], [5.68, 3.17, 11.37], [11.58, 3.97, 10.7]]}}, "density": {"method": "The volume that VASP's r²SCAN+rVV10 gave after the learned potential's quench.", "known_error": "It was 4% from the measured density (root mean square) in 45 oxide glasses and dense films.", "g_per_cm3": 5.9}, "thermal_conductivity": {"method": "Calculated by the harmonic theory of Allen and Feldman, in r²SCAN+rVV10 without spin, by our plane-wave PAW DFT code. That relaxed the cell's atoms again at its volume, to 0.003 eV/Å, and found its force constants by perturbation theory, at 500 eV and Γ. They were interpolated to 4×4×4 wavevectors, with the long-ranged forces of the Born charges. A mode's diffusivity sums its couplings to the others by the heat flux, and we gave that sum's delta function a Gaussian's standard deviation of 0.91 meV, which is four spacings of the lower half of the modes. The modes have Bose–Einstein statistics, and the structure is frozen at every temperature. Anharmonicity, the long free paths of sound waves, any electrons' heat and a film's interfaces are left out.", "known_error": "It usually reads low, and it failed its check on films. For about 55 bulk oxide glasses at room temperature, it gave a median 0.8 of the measured value, and 0.65 to 1.1 for eight in ten. About a quarter of those were measured as diffusivities, which we multiplied by our own heat capacities. For 19 oxide and nitride films the median was 0.8 too, but that range was 0.5 to 1.6, and it predicted the changes between one laboratory's films no better than assuming none. In–Zn and In–Ga–Zn oxides read 0.45 to 0.75, and no oxide of Hf or Zr could be checked. Other temperatures are nearly unchecked, and the cold values can be much lower still, as Si₃N₄'s was at 100 K.", "at_300_k_w_per_m_k": 0.755, "along_x_y_and_z_at_300_k_w_per_m_k": [0.714, 0.736, 0.814], "by_temperature_w_per_m_k": {"100 K": 0.42, "150 K": 0.56, "200 K": 0.653, "250 K": 0.714, "300 K": 0.755, "400 K": 0.802, "500 K": 0.827, "600 K": 0.842}}, "dielectric_response": {"method": "Perturbation theory in r²SCAN+rVV10 by our DFT code, on a shifted 2×2×2 mesh, with the ions' part from the harmonic modes at Γ. One soft mode can dominate that part in a cell.", "known_error": "These weren't themselves checked against measurements. In 356 oxide cells both constants were a median 2% above those of a method in VASP, whose static constant erred by about 25% against measured oxides. That one was 1.6 to 1.8 times too high for five of nine films with much La or Zr, and only 0.4 to 0.6 of the four highest measured constants, those of Nb₂O₅, SrTa₂O₆, LaLuO₃ and a bismuth borate.", "electronic_dielectric_constant": 4.49, "static_dielectric_constant": 26.2, "mean_born_charges_e": {"La": 4.13, "N": -3.16, "O": -2.64, "Zr": 4.86}}, "notes_on_the_results": {"remarks": ["2 of the 6 melts showed Bragg peaks at first, and ended amorphous only when cooled again, faster."]}, "run_times": ["r²SCAN+rVV10 relaxation, perturbation theory with a field and Allen–Feldman sums in our DFT code (101 atoms): 711 s on 16 vCPUs (AMD EPYC)."]}